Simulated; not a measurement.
{"formula": "Fe3OF5", "space_group": "C2/m", "property": "band gap", "method": {"name": "HSE06, without phonons or spin–orbit coupling", "program": "dft", "known_error": "In our tests on 44 magnetic insulators of 3d metals, HSE06 missed the measured gap, mostly an edge of absorption, by 0.7 eV on average, and was usually too wide."}, "notes": ["The least direct gap is taken within one spin.", "Coordinates of k are in the reciprocal axes of the conventional cell.", "The remaining notes are on the crystal's structure and ground state.", "r²SCAN+U can choose the wrong magnetic order, or give one to a crystal that really has none."], "values": {"band_gap_eV": 1.59, "gap_type": "between opposite spins", "valence_top_at": "zone-boundary point k = (0, 0, 0.5)", "conduction_bottom_at": "zone-boundary point k = (0, 0, 0.5)", "least_direct_gap_eV": 2.2, "least_direct_gap_at": "zone-boundary point k = (0.5, 0.5, 0)", "sizes_of_the_largest_moments_within_atomic_spheres_μB": {"Fe": 3.97, "O": 0.28}}, "structure": {"cell": {"a": 9.174, "b": 6.738, "c": 7.283, "beta": 109.76}, "sites": [["Fe", "2a", 0, 0, 0], ["Fe", "2c", 0, 0, 0.5], ["Fe", "4i", 0.338, 0, 0.8255], ["Fe", "4i", 0.3562, 0, 0.3468], ["O", "4i", 0.4292, 0, 0.6251], ["F", "4g", 0, 0.2913, 0], ["F", "4i", 0.12, 0, 0.3131], ["F", "4i", 0.2463, 0, 0.047], ["F", "8j", 0.1598, 0.2041, 0.6789]], "relaxed_in": "r²SCAN+U (U = 2.5 eV on Fe)", "starting_structure": "a calculated one from the Alexandria database"}, "ground_state": {"method": "r²SCAN+U", "program": "dft", "energy_above_hull_meV_per_atom": 14, "band_gap_eV": 1.05, "magnetic_order": "ferrimagnetic"}, "notes_on_the_results": {"notes": ["The valence top is in the majority spin, and the conduction bottom in the other."]}, "run_times": {"this_property": ["HSE06 single point with band energies (18 atoms, 45 k-points, bands at 5 k-points, spin-polarised): 61 s on 16 vCPUs (AMD EPYC)."]}}